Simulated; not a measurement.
{"formula": "HgMnF6", "space_group": "R-3", "property": "refractive index and optical absorption", "method": {"name": "r²SCAN+U by independent particles, moved to HSE06's gap, without excitons, local fields, phonons or spin–orbit coupling", "program": "dft", "known_error": "We have no test on magnets, and in our tests on 54 other crystals with direct gaps over 1.2 eV, it missed the refractive index measured below the gap by 3% on average."}, "notes": ["In a magnet one shift for all transitions is crude, and those within an ion's own shell, which colour many such crystals, are missing. If p, d or f levels of Hg form a band edge, spin–orbit coupling mixes them, which can brighten a weak or forbidden transition, though not one that parity forbids.", "Spin–orbit coupling, which is left out, narrows the band gap by an estimated 0.08 eV, and may move the onsets by as much.", "The onsets share the error of HSE06's gap. In our tests on 44 magnetic insulators of 3d metals, HSE06 missed the measured gap, mostly an edge of absorption, by 0.7 eV on average, and was usually too wide.", "Coordinates of k are in the reciprocal axes of the conventional cell.", "The remaining notes are on the crystal's structure and ground state.", "In our tests on five chlorides and bromides, the gap in r²SCAN with a U was up to 1.5 eV too narrow. We have tested no fluoride, whose gap may be several eV too narrow.", "r²SCAN+U can choose the wrong magnetic order, or give one to a crystal that really has none."], "structure": {"cell": {"a": 5.084, "c": 14.238}, "sites": [["Hg", "3a", 0, 0, 0], ["Mn", "3b", 0, 0, 0.5], ["F", "18f", -0.0193, 0.2806, 0.5738]], "relaxed_in": "r²SCAN+U (U = 1.7 eV on Mn)", "starting_structure": "a calculated one, made by putting other elements into a structure from the Materials Project or the Crystallography Open Database and relaxing it with the learned potential PET-OMat"}, "values": {"refractive_index_at_long_wavelengths": 1.74, "electronic_permittivity": 3.03, "refractive_index_at_589_nm": 1.78, "refractive_index_at_589_nm_by_polarisation": {"across c": 1.77, "along c": 1.79}, "birefringence_at_long_wavelengths": 0.019, "birefringence_at_589_nm": 0.022, "abbe_number": 26, "onset_of_direct_absorption_at_1_per_μm_eV": 4.55, "onset_above_band_gap_eV": 0.19, "onset_of_direct_absorption_at_10_per_μm_eV": 4.9, "direct_absorption_at_589_nm_per_μm": 0, "efficiency_of_an_ideal_solar_cell_0.5_μm_thick_by_direct_absorption_percent": 0.0}, "ground_state": {"method": "r²SCAN+U", "program": "dft", "energy_above_hull_meV_per_atom": 0, "magnetic_order": "ferromagnetic"}, "notes_on_the_results": {"notes": ["Every transition is moved up by 1.44 eV, which makes the least direct gap 4.38 eV, as in HSE06. That is also its band gap, to within 0.02 eV.", "The transition across r²SCAN+U's least direct gap, at the zone-boundary point k = (0, 0.5, 1), is forbidden or nearly so: its Kane energy 2|p|²/m is under 0.01 eV. The first transition at that point whose mean Kane energy is 1 eV or more lies 2.99 eV higher.", "The polarisations' onsets lie close together: their spread, from where one reaches 1 per μm to where all do, is 0.04 eV.", "Up to 11 eV, the mean ε₂, smoothed by 0.1 eV, has peaks of 2.9 at 5.2 eV, 5.4 at 7.0 eV and 1.0 at 10.0 eV."]}, "run_times": {"this_property": ["HSE06 single point (8 atoms, 4×4×4 k-mesh, spin-polarised): 10 s on 16 vCPUs (Intel Xeon).", "r²SCAN+U single point with independent-particle optics (8 atoms, 8×8×8 k-mesh, 69 bands, k·p interpolation between the k-points, spin-polarised): 24 s on 16 vCPUs (AMD EPYC).", "r²SCAN+U single point with independent-particle optics (8 atoms, 8×8×8 k-mesh, 1 k-point for the optics, 19 empty bands, spin-polarised): 24 s on 16 vCPUs (AMD EPYC).", "Together these used 15 vCPU-minutes."]}}